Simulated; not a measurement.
{"formula": "YbBO2(OH)", "space_group": "P2_1/c", "property": "electric field gradients and quadrupole couplings", "method": {"name": "r²SCAN", "program": "dft", "known_error": "In our tests on 74 crystals, 83 quadrupole couplings of various elements lay typically 10% from the measured ones, and within 25% four times in five, though small ones can be far off."}, "notes": ["The gradients are for atoms at rest. Vzz is the tensor's principal value of largest size. A coupling is the size of eQVzz/h, for the isotope's tabulated quadrupole moment Q (Stone, IAEA, INDC(NDS)-0833, 2021). A site's number counts its element's sites in the structure's order.", "Spin–orbit coupling is left out, which can move the gradients at and beside Yb. In our tests it moved some heavy elements' by next to nothing, and Bi's in Bi₂Se₃ by over half.", "Our tests had no ²H. Where water or a CH₃, NH₃ or NH₄ group turns, a measured coupling is an average, and can be far smaller.", "The remaining notes are on the crystal's structure and ground state.", "r²SCAN binds trivalent Yb too weakly, by about 0.6 eV for each Yb atom beyond its usual error, and divalent YbCl₂ by 0.4, in our tests against measurement."], "caution": "Some of these results are doubtful; see the notes after them.", "values": {"sites": {"Yb": {"Vzz_1e21_V_per_m2": null}, "H": {"Vzz_1e21_V_per_m2": 2.22, "asymmetry": 0.14, "isotope": "2H", "quadrupole_coupling_size_MHz": 0.153, "highest_NQR_line_MHz": 0.12}, "B": {"Vzz_1e21_V_per_m2": 2.53, "asymmetry": 0.38, "Vzz_axis": "at 89° to its shortest bond (to O)", "isotope": "11B", "quadrupole_coupling_size_MHz": 2.49, "highest_NQR_line_MHz": 1.27}, "O1": {"Vzz_1e21_V_per_m2": 8.16, "asymmetry": 0.58, "isotope": "17O", "quadrupole_coupling_size_MHz": 5.05, "highest_NQR_line_MHz": 1.43}, "O2": {"Vzz_1e21_V_per_m2": -5.77, "asymmetry": 0.78, "isotope": "17O", "quadrupole_coupling_size_MHz": 3.57, "highest_NQR_line_MHz": 0.98}, "O3": {"Vzz_1e21_V_per_m2": 4.76, "asymmetry": 0.89, "isotope": "17O", "quadrupole_coupling_size_MHz": 2.95, "highest_NQR_line_MHz": 0.793}}}, "structure": {"cell": {"a": 3.614, "b": 9.614, "c": 7.916, "beta": 110.78}, "sites": [["Yb", "4e", 0.0738, 0.0095, 0.2813], ["H", "4e", 0.2002, 0.7362, 0.6384], ["B", "4e", 0.2939, 0.2398, 0.082], ["O", "4e", -0.0045, 0.1678, 0.9433], ["O", "4e", 0.3136, 0.1188, 0.5764], ["O", "4e", 0.4682, 0.6586, 0.2818]], "relaxed_in": "r²SCAN", "starting_structure": "a guess, made by putting other elements into another crystal's structure, and relaxing or resizing it with learned potentials"}, "ground_state": {"method": "r²SCAN", "program": "dft", "energy_above_hull_meV_per_atom": 134, "magnetic_order": "none"}, "notes_on_the_results": {"notes": ["In 10²¹ V/m², Vzz comes out as −10.7 (asymmetry 0.63) at Yb. That isn't given as a value, since the f shell may be partly filled, and this calculation can't be relied on for which of its orbitals are filled.", "By Löwdin's projections, B's p orbital along the axis of Vzz holds 0.54 electrons, and the two across it 0.63 each on average. These counts move charge from anions to cations, so they compare only between sites with like neighbours, and to about 0.03 electron. In our tests an imbalance of under 0.2 electron followed the gradient poorly.", "At H, O1, O2 and O3, a coarser mesh of k-points may change the gradient by up to a quarter, or by 0.04 × 10²¹ V/m² where it is small.", "Where the asymmetry is near 1, Vzz's sign and axis say little.", "The remaining notes are on the crystal's structure and ground state.", "r²SCAN puts ytterbium's filled 4f states too high, which often closes a gap. In that functional the crystal's electrons nearly fill whole bands, so the real one may well be a semiconductor.", "Spin–orbit coupling takes the ground state's density of states at the Fermi level from 0.10 to 0.68 per eV per atom. So large a change may come from a sharp peak, and is then unreliable."]}, "run_times": {"this_property": ["r²SCAN single point with electric field gradients, 2 runs (24 atoms): 12 s (384 k-points) and 22 s (770 k-points) on 16 vCPUs (AMD EPYC).", "r²SCAN single point (24 atoms, 384 k-points): 50 s on 16 vCPUs (Intel Xeon).", "Together these used 22 vCPU-minutes."]}}